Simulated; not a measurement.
{"title": "SiHCl₃(g) → SiCl₃* + H*, at two neighbouring rebonded atoms at a step's foot (bare Si and bare Si) on Si(001)-2×1 with rebonded SB steps", "sort": "dissociative adsorption", "process": "epitaxy on Si from the vapour, or its doping, pretreatment or contamination", "equation": "SiHCl₃(g) → SiCl₃* + H*", "surface": "Si(001)-2×1 with rebonded SB steps: a strip of the top layer, three dimers long, that repeats every eight surface spacings. The steps cross its dimer rows, and the lower terrace's first atoms are bonded to their edges. It is clean. The site is two neighbouring rebonded atoms at a step's foot (Si and Si), which are bare. In the equation, * marks a group on the surface.", "molecules": ["trichlorosilane"], "series": [{"series": "dissociative adsorption, as the face changes (reaction: SiHCl₃(g) → SiCl₃* + H*; crystal: Si; cover of the other sites: none)", "what_changes": "the face", "here": "(001)-2×1 with rebonded SB steps, at two neighbouring rebonded atoms at a step's foot (bare Si and bare Si)"}, {"series": "dissociative adsorption, as the reaction changes (crystal: Si; face: (001)-2×1 with rebonded SB steps; cover of the other sites: none; at two neighbouring rebonded atoms at a step's foot (bare Si and bare Si))", "what_changes": "the reaction", "here": "SiHCl₃(g) → SiCl₃* + H*"}, {"series": "dissociative adsorption, as the cover of the other sites changes (reaction: SiHCl₃(g) → SiCl₃* + H*; crystal: Si; face: (001)-2×1 with rebonded SB steps; at two neighbouring rebonded atoms at a step's foot (bare Si and bare Si))", "what_changes": "the cover of the other sites", "here": "none"}, {"series": "dissociative adsorption, as the site changes (reaction: SiHCl₃(g) → SiCl₃* + H*; crystal: Si; face: (001)-2×1 with rebonded SB steps; cover of the other sites: none)", "what_changes": "the site", "here": "at two neighbouring rebonded atoms at a step's foot (bare Si and bare Si)"}], "method": {"slab": "The slab has 7 atomic layers, and was built at the bulk's r²SCAN+rVV10 lattice constants. Its lowest two layers are held, as is the underside's ending of H. The top's reconstruction and cover were chosen, and weren't tested against others. For this record DFT relaxed all but the 128 held atoms of the slab's 268 (Si₂₀₄H₆₄), in a periodic cell of 15.37 by 30.75 Å at 90° (4.73 nm²) that is 25 Å high.", "dft": "Plane-wave PAW DFT in our DFT code, with a cutoff of 510 eV (around which the plane waves fade out), the single k-point (0.25, 0.25), Gaussian smearing of 0.02 eV and a dipole correction. Each gas is one molecule in a box, at the same cutoff. Structures were converged on r²SCAN+rVV10's own forces, to 0.03 eV/Å unless a doubt says otherwise, by our optimiser, in which a learned potential only chooses the next point. Each energy is then a single point with a search for lower electronic states, magnetic ones included. The values in HSE06-D3(BJ), rev-vdW-DF2 and RPBE are such single points on r²SCAN+rVV10's structures, and not those methods' own minima or saddles. RPBE has no dispersion term, so can put a state that dispersion binds, as it does a large adsorbed molecule, far too high.", "search": "Paths were searched with the potential PET-MAD (PET-MAD-S 1.6, learned from r²SCAN without spin), with D3(BJ) added. From 2 choices of reacting atoms it relaxed 96 poses with the bonds half made, tried to climb from 2 of them to saddles, and drove the bonds from 10 other starts, and found 9 paths, repeats included. One of the lowest paths was then tried in DFT. Each saddle has a negative curvature in DFT, and was followed down on both sides. A lower path, or another reaction altogether, may exist. Any barrier between the gas and the path's start wasn't searched for in DFT.", "zero_point_terms": "They are harmonic, from the vibrations of 12 atoms at and around the reacting bonds, with all the others held. Each is for r²SCAN+rVV10's own states, and needn't suit a method whose value is between others.", "warnings": "The optimiser's points go through the program's interface for dynamics, which can warn of a trajectory's energy whenever the search jumps to an unrelated structure. A real change of electronic state at a given structure shows against its single point, and is then listed as a doubt."}, "known_errors": ["This sort of step missed our check against measurements. Against 3 measured activation energies of hydrides' and HCl's sticking on Si(001) and Ge(001), with zero-point terms added and the lowest of our mechanisms for each, r²SCAN+rVV10 was off by 0.33 eV on average (98% of their mean size), and too low in each. On the same structures the error was 0.26 eV (77%) in HSE06-D3(BJ), 0.21 eV (62%) in rev-vdW-DF2, 0.19 eV (57%) in RPBE. An apparent activation energy of sticking is only a rough measure of the saddle's energy from the gas.", "In 94 random steps of this kind, a second search with two to four times the tries found a path more than 0.1 eV lower, or one with no barrier, in 6, where barriers averaged 1.0 eV. Six slower ones hadn't ended, and neither search can find a mechanism that wasn't among its routes.", "On our structures, mostly of non-metals, VASP's single points repeated 133 of r²SCAN+rVV10's barriers to 0.008 eV on average (1% of their mean size), and 159 reaction energies to 0.012 eV (1%). A finer k-mesh moved such values by under 0.01 eV on average (under 1%), and by 0.17 eV at most.", "Energies are electronic ones, extrapolated to no smearing, with no zero-point, thermal or entropy terms and no spin–orbit coupling. They hold for this slab and coverage, and the slab's size wasn't varied for this case."], "doubts": ["Some of these results are doubtful; see the notes after them."], "reacting_bonds": {"site_and_mechanism": "SiCl₃ goes to a surface Si atom and H to the other", "bonds_to_form": ["Si269–Si23", "H273–Si24"], "bonds_to_break": ["Si269–H273"]}, "outcome": "One saddle was found on the path.", "values": [{"quantity": "barrier", "definition": "The energy of the saddle less that of the path's start.", "eV": {"r²SCAN+rVV10": 0.09, "HSE06-D3(BJ)": 0.13, "rev-vdW-DF2": 0.1, "RPBE": 0.17}, "agreement": "The slab's 3 methods with dispersion span 0.04 eV.", "zero_point_term_to_add_eV": {"r²SCAN+rVV10": -0.04}}, {"quantity": "saddle's energy from the gas", "definition": "The energy of the saddle less that of the reactants apart. It's negative where the saddle lies below the gas's level.", "eV": {"r²SCAN+rVV10": -0.38, "HSE06-D3(BJ)": -0.53, "rev-vdW-DF2": -0.37, "RPBE": 0.39}, "agreement": "The slab's 3 methods with dispersion agree on the sign, and span 0.16 eV, or 42% of r²SCAN+rVV10's value. RPBE, without dispersion, has the opposite sign to r²SCAN+rVV10.", "zero_point_term_to_add_eV": {"r²SCAN+rVV10": -0.04}}, {"quantity": "reverse barrier", "definition": "The energy of the saddle less that of the path's end.", "eV": {"r²SCAN+rVV10": 2.31, "HSE06-D3(BJ)": 2.32, "rev-vdW-DF2": 2.05, "RPBE": 2.07}, "agreement": "The slab's 3 methods with dispersion span 0.27 eV, or 12% of r²SCAN+rVV10's value.", "zero_point_term_to_add_eV": {"r²SCAN+rVV10": -0.06}}, {"quantity": "largest rise", "definition": "Each method's own largest rise from one state to a later one, between the reactants and the products, among the states that it calculated. In r²SCAN+rVV10 it's from the path's start to the saddle.", "eV": {"r²SCAN+rVV10": 0.09, "HSE06-D3(BJ)": 0.13, "rev-vdW-DF2": 0.1, "RPBE": 0.39}, "agreement": "The slab's 3 methods with dispersion span 0.04 eV.", "zero_point_term_to_add_eV": {"r²SCAN+rVV10": -0.04}}, {"quantity": "adsorption energy", "definition": "The energy of the path's start less that of the reactants apart. It's negative where the gas binds, before it reacts. Only places near the reacting sites were searched.", "eV": {"r²SCAN+rVV10": -0.47, "HSE06-D3(BJ)": -0.66, "rev-vdW-DF2": -0.47, "RPBE": 0.22}, "agreement": "The slab's 3 methods with dispersion agree on the sign, and span 0.19 eV, or 40% of r²SCAN+rVV10's value. RPBE, without dispersion, has the opposite sign to r²SCAN+rVV10.", "zero_point_term_to_add_eV": {"r²SCAN+rVV10": 0.0}}, {"quantity": "reaction energy", "definition": "The energy of the path's end less that of the reactants apart. It's negative where the step releases energy. The product is the minimum in which this path ends, and may not be the lowest.", "eV": {"r²SCAN+rVV10": -2.69, "HSE06-D3(BJ)": -2.85, "rev-vdW-DF2": -2.42, "RPBE": -1.67}, "agreement": "The slab's 3 methods with dispersion agree on the sign, and span 0.43 eV, or 16% of r²SCAN+rVV10's value. RPBE, without dispersion, has the same sign as r²SCAN+rVV10.", "zero_point_term_to_add_eV": {"r²SCAN+rVV10": 0.03}}], "rate_constants": {"about": "log₁₀ of rates in s⁻¹ over one saddle at one site, by harmonic transition-state theory. Each takes its method's energies, and r²SCAN+rVV10's quantum vibrations of the atoms that the zero-point terms cover, with those under 50 cm⁻¹ raised to that. The spread is that of the methods with dispersion. It isn't the whole error, since tunnelling, other paths, anharmonic motion and the other atoms' entropy are left out. None is given where a barrier is too low for the theory, or from a molecule that the method binds by under 3kT. They haven't been checked against measurements, and aren't rates of growth or etching.", "tables": [{"of": "From the gas over the saddle. It's for a free site and an ideal gas at 1 Torr, and holds while adsorbed molecules mostly desorb again. None is given where they would mostly fill the site.", "rates": [{"celsius": 400, "log10_per_second": {"r²SCAN+rVV10": 3.9, "HSE06-D3(BJ)": null, "rev-vdW-DF2": 3.8, "RPBE": -1.9}}, {"celsius": 600, "log10_per_second": {"r²SCAN+rVV10": 3.4, "HSE06-D3(BJ)": 4.3, "rev-vdW-DF2": 3.4, "RPBE": -1.1}, "spread_in_decades": 0.9}, {"celsius": 800, "log10_per_second": {"r²SCAN+rVV10": 3.1, "HSE06-D3(BJ)": 3.8, "rev-vdW-DF2": 3.1, "RPBE": -0.5}, "spread_in_decades": 0.7}, {"celsius": 1000, "log10_per_second": {"r²SCAN+rVV10": 3.0, "HSE06-D3(BJ)": 3.6, "rev-vdW-DF2": 3.0, "RPBE": -0.1}, "spread_in_decades": 0.6}]}, {"of": "From the path's start over the saddle. The molecule can desorb instead, so this doesn't rank gases by how readily they react.", "rates": [{"celsius": 400, "log10_per_second": {"r²SCAN+rVV10": 11.6, "HSE06-D3(BJ)": 11.4, "rev-vdW-DF2": 11.6, "RPBE": null}, "spread_in_decades": 0.2}, {"celsius": 600, "log10_per_second": {"r²SCAN+rVV10": 11.7, "HSE06-D3(BJ)": 11.5, "rev-vdW-DF2": 11.7, "RPBE": null}, "spread_in_decades": 0.2}, {"celsius": 800, "log10_per_second": {"r²SCAN+rVV10": 11.8, "HSE06-D3(BJ)": 11.6, "rev-vdW-DF2": 11.8, "RPBE": null}, "spread_in_decades": 0.2}, {"celsius": 1000, "log10_per_second": {"r²SCAN+rVV10": 11.9, "HSE06-D3(BJ)": 11.7, "rev-vdW-DF2": 11.8, "RPBE": null}, "spread_in_decades": 0.2}]}, {"of": "Backwards from the path's end over the saddle.", "rates": [{"celsius": 400, "log10_per_second": {"r²SCAN+rVV10": -3.6, "HSE06-D3(BJ)": -3.6, "rev-vdW-DF2": -1.6, "RPBE": -1.8}, "spread_in_decades": 2.0}, {"celsius": 600, "log10_per_second": {"r²SCAN+rVV10": 0.3, "HSE06-D3(BJ)": 0.3, "rev-vdW-DF2": 1.8, "RPBE": 1.7}, "spread_in_decades": 1.5}, {"celsius": 800, "log10_per_second": {"r²SCAN+rVV10": 2.8, "HSE06-D3(BJ)": 2.8, "rev-vdW-DF2": 4.0, "RPBE": 3.9}, "spread_in_decades": 1.2}, {"celsius": 1000, "log10_per_second": {"r²SCAN+rVV10": 4.5, "HSE06-D3(BJ)": 4.5, "rev-vdW-DF2": 5.5, "RPBE": 5.4}, "spread_in_decades": 1.0}]}]}, "notes": ["HSE06-D3(BJ)'s values are less sure, since the program warned of the surface before the step, the path's start, the saddle and the path's end (dispersion reference change).", "In rev-vdW-DF2 the atoms' moments differ much from r²SCAN+rVV10's in the saddle and the path's end.", "In RPBE the atoms' moments differ much from r²SCAN+rVV10's in the saddle and the path's end."], "states": {"about": "All of these are r²SCAN+rVV10's, unless a key names another method. An atom's number is its place in the cell, and a bonded neighbour is any atom within about 1.3 times the sum of the covalent radii, which at a saddle can be a mere contact. Energies count from the surface before the step, with any arriving gas far away. An imaginary wavenumber is from DFT's curvature along a direction that the optimiser's model gave, so its size is a lower limit. Stiff vibrations are the harmonic ones above 1300 cm⁻¹, of the atoms around the reacting bonds alone. Bader's charges are left out where their basins were doubtful, and on a slab with covalent bonds between like atoms, where their signs can mislead. Löwdin's are on another scale, and are too positive by the electrons that their orbitals miss, as their mean shows. Atoms' moments are Hirshfeld's. A slab's gap and edges are those of the whole thin slab at its k-points, surface states and underside included, so they aren't the material's own. Those points omit Γ, so they can overstate even the slab's gap, and serve only to compare states. Where a molecule has no bound empty level, its LUMO is a state of its box. The dipole is the whole cell's, and is positive where its positive end is on top.", "in_order": [{"state": "the surface before the step", "is": "a minimum", "bonded_neighbours_Å": {"Si23": "Si54 2.35, Si55 2.35, Si27 2.47", "Si24": "Si55 2.41, Si56 2.42, Si28 2.52"}, "loewdin_charges_e": {"Si23": 0.2, "Si24": -0.1, "mean of all atoms": 0.04}, "gap_eV": {"r²SCAN+rVV10": 0.39, "HSE06-D3(BJ)": 0.65}, "band_edges_from_the_vacuum_eV": {"r²SCAN+rVV10": {"highest_filled": -5.05, "lowest_empty": -4.66}, "HSE06-D3(BJ)": {"highest_filled": -5.15, "lowest_empty": -4.49}}, "dipole_e_Å": -0.39}, {"state": "the arriving gas", "is": "a molecule of SiHCl₃", "lengths_Å": {"Si269–H273": 1.47}, "stiff_vibrations_per_cm": [2303], "bonded_neighbours_Å": {"Si269": "H273 1.47, Cl272 2.03, Cl270 2.03, Cl271 2.03", "H273": "Si269 1.47"}, "loewdin_charges_e": {"Si269": 1.09, "H273": -0.08, "mean of all atoms": 0.07}, "homo_lumo_gap_eV": {"r²SCAN+rVV10": 7.45, "HSE06-D3(BJ)": 8.21}}, {"state": "the path's start", "is": "a minimum", "energy_eV": -0.47, "lengths_Å": {"Si269–Si23": 3.48, "H273–Si24": 2.85, "Si269–H273": 1.47}, "stiff_vibrations_per_cm": [2229], "bonded_neighbours_Å": {"Si23": "Si54 2.35, Si55 2.35, Si27 2.47", "Si24": "Si55 2.40, Si56 2.42, Si28 2.51", "Si269": "H273 1.47, Cl270 2.02, Cl272 2.04, Cl271 2.04", "H273": "Si269 1.47"}, "loewdin_charges_e": {"Si23": 0.16, "Si24": -0.11, "Si269": 1.05, "H273": -0.09, "mean of all atoms": 0.04}, "gap_eV": {"r²SCAN+rVV10": 0.4, "HSE06-D3(BJ)": 0.67}, "dipole_e_Å": -0.36}, {"state": "the saddle", "is": "a saddle", "energy_eV": -0.38, "lengths_Å": {"Si269–Si23": 2.97, "H273–Si24": 2.2, "Si269–H273": 1.54}, "angles_deg": {"H273–Si269–Si23": 65, "Si269–H273–Si24": 155}, "imaginary_wavenumber_per_cm": 167, "stiff_vibrations_per_cm": [1752], "bonded_neighbours_Å": {"Si23": "Si55 2.36, Si54 2.38, Si27 2.48", "Si24": "Si55 2.36, Si56 2.41, Si28 2.49", "Si269": "H273 1.54, Cl270 2.05, Cl272 2.06, Cl271 2.06", "H273": "Si269 1.54"}, "loewdin_charges_e": {"Si23": 0.09, "Si24": 0.0, "Si269": 0.97, "H273": -0.08, "mean of all atoms": 0.04}, "moments_muB": {"cell": 0.0, "Si21": -0.23, "Si22": 0.19}, "gap_eV": {"r²SCAN+rVV10": 0.39, "HSE06-D3(BJ)": 0.67}, "dipole_e_Å": -0.51}, {"state": "the path's end", "is": "a minimum", "energy_eV": -2.69, "lengths_Å": {"Si269–Si23": 2.32, "H273–Si24": 1.49, "Si269–H273": 3.75}, "stiff_vibrations_per_cm": [2191], "bonded_neighbours_Å": {"Si23": "Si269 2.32, Si55 2.39, Si54 2.40, Si27 2.50", "Si24": "H273 1.49, Si55 2.38, Si56 2.38, Si28 2.47", "Si269": "Cl272 2.04, Cl270 2.05, Cl271 2.06, Si23 2.32", "H273": "Si24 1.49"}, "loewdin_charges_e": {"Si23": -0.01, "Si24": 0.19, "Si269": 0.92, "H273": -0.03, "mean of all atoms": 0.04}, "moments_muB": {"cell": 0.0, "Si21": -0.36, "Si22": 0.3, "Si1": 0.15}, "gap_eV": {"r²SCAN+rVV10": 0.39, "HSE06-D3(BJ)": 0.64}, "dipole_e_Å": -0.46}]}, "structures": {"about": "Positions in Å of the reacting groups and the atoms that hold them, with the vacuum along +z. The slab is periodic in its plane, so two bonded atoms may be printed a cell apart. The minima and saddles are r²SCAN+rVV10's.", "the path's start": "Si23 7.68 10.70 13.35; Si24 11.49 10.45 13.95; Si27 7.73 13.16 13.56; Si28 11.48 12.94 13.61; Si54 5.66 9.81 12.55; Si55 9.68 9.79 12.51; Si56 13.35 9.81 12.55; Si269 8.53 9.44 16.48; Cl270 9.39 9.22 18.30; Cl271 8.63 7.67 15.47; Cl272 6.58 9.97 16.70; H273 9.24 10.47 15.70", "the saddle": "Si23 7.73 10.64 13.54; Si24 11.43 10.51 13.80; Si27 7.74 13.12 13.56; Si28 11.48 12.99 13.59; Si54 5.71 9.83 12.57; Si55 9.64 9.79 12.44; Si56 13.38 9.80 12.56; Si269 8.77 9.61 16.13; Cl270 9.87 9.26 17.82; Cl271 8.39 7.75 15.32; Cl272 7.03 10.46 16.82; H273 9.80 10.35 15.27", "the path's end": "Si23 7.68 10.60 13.67; Si24 11.51 10.52 13.71; Si27 7.74 13.09 13.58; Si28 11.48 12.99 13.59; Si54 5.71 9.84 12.54; Si55 9.60 9.80 12.49; Si56 13.44 9.81 12.49; Si269 7.89 9.69 15.81; Cl270 9.22 10.79 16.92; Cl271 8.63 7.77 15.65; Cl272 6.14 9.59 16.86; H273 11.56 10.01 15.11"}, "notes_on_the_results": {"doubts": ["Each slab's structure was made without spin, and wasn't made again where a single point found a lower state, to keep the steps buckled. ", "The single point of the saddle has a force of 0.13 eV/Å, where the run that made its structure had 0.03. That run had no spin, and the single point has moments.", "The single point of the path's end has a force of 0.27 eV/Å, where the run that made its structure had 0.01. That run had no spin, and the single point has moments."]}, "run_times": ["relaxations with the learned potential PET-MAD and D3(BJ) (268 atoms): 100 s on 8 vCPUs (AMD EPYC).", "r²SCAN+rVV10 relaxation in our DFT code, with the learned potential PET-MAD choosing the steps, 6 runs (268 to 273 atoms): 208 to 571 s each on 16 vCPUs (AMD EPYC).", "a run of our DFT code that needed more memory, 11 runs (268 to 273 atoms): 148 to 497 s each on 16 vCPUs (AMD EPYC, Intel Xeon).", "r²SCAN+rVV10 single point in our DFT code, with a search for lower electronic states, 9 runs (268 to 273 atoms): 359 to 2,692 s each on 32 vCPUs (AMD EPYC).", "search for the step's paths with the learned potential PET-MAD and D3(BJ) (273 atoms): 7,435 s on 16 vCPUs (AMD EPYC).", "r²SCAN+rVV10 relaxation of a molecule in our DFT code, with the learned potential PET-MAD choosing the steps (5 atoms): 15 s on 8 vCPUs (AMD EPYC).", "r²SCAN+rVV10 single point of a molecule in our DFT code, with a search for lower electronic states (5 atoms): 18 s on 8 vCPUs (AMD EPYC).", "r²SCAN+rVV10 search for saddles and their ends in our DFT code, with the learned potential PET-MAD choosing the steps (273 atoms): 1,978 s on 16 vCPUs (AMD EPYC).", "rev-vdW-DF2 single point of a molecule in our DFT code, with a search for lower electronic states (5 atoms): 12 s on 8 vCPUs (AMD EPYC).", "RPBE single point of a molecule in our DFT code, with a search for lower electronic states (5 atoms): 7 s on 8 vCPUs (AMD EPYC).", "HSE06-D3(BJ) single point of a molecule in our DFT code, with a search for lower electronic states (5 atoms): 16 s on 8 vCPUs (AMD EPYC).", "rev-vdW-DF2 single point in our DFT code, with a search for lower electronic states (268 atoms): 178 s on 32 vCPUs (AMD EPYC).", "RPBE single point in our DFT code, with a search for lower electronic states (268 atoms): 358 s on 16 vCPUs (AMD EPYC).", "HSE06-D3(BJ) single point in our DFT code, with a search for lower electronic states (268 atoms): 55 s on one H200.", "rev-vdW-DF2 single points on 3 structures in our DFT code, with a search for lower electronic states (273 atoms): 928 s on 32 vCPUs (AMD EPYC).", "RPBE single points on 3 structures in our DFT code, with a search for lower electronic states (273 atoms): 2,029 s on 16 vCPUs (Intel Xeon).", "a run of our DFT code that needed more memory (273 atoms): 6,397 s on 32 vCPUs (AMD EPYC).", "HSE06-D3(BJ) single points on 3 structures in our DFT code, with a search for lower electronic states (273 atoms): 6,736 s on 60 vCPUs (Intel Xeon).", "r²SCAN+rVV10 force constants by finite differences in our DFT code, 4 runs (268 to 273 atoms): 1,181 to 12,097 s each on 16 vCPUs (AMD EPYC, Intel Xeon).", "r²SCAN+rVV10 force constants by finite differences in our DFT code (5 atoms): 65 s on 8 vCPUs (AMD EPYC)."]}